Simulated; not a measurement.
{"formula": "GaAl4P5", "space_group": "Imm2", "property": "Seebeck coefficient against doping and temperature", "of": {"carriers": "holes"}, "method": {"name": "Boltzmann equation at a constant relaxation time, on r²SCAN's bands with spin–orbit coupling", "program": "The DFT code and BoltzTraP2 26.3.1", "known_error": "In our only tests with gaps over 1 eV in r²SCAN, on three oxides and TiCoSb, whose gaps reach 2.2 eV, it fell short of all 14 measured coefficients, typically by a third. Our checks add no k-points between the lines that a note describes, so a value can occasionally be off by several times what they show, above all where many bands cross near an edge, as in a supercell."}, "notes": ["Each mass is that of one parabolic band with as many holes and the same conductivity or Seebeck coefficient.", "The values without an axis are for grains of all orientations side by side.", "While one sign of carrier conducts, the coefficient depends on how the relaxation time changes with energy, and not on its length. The second set of values has scattering in proportion to the density of states, which in doped crystals missed measurements by more, nearly always falling short, and sometimes had the wrong sign.", "The highest power factor is sought among the dopings of 10¹⁷ to 10²¹ per cm³ that give the coefficient the carriers' own sign, and leave the Fermi level within 0.5 eV of the gap.", "Doping only moves the Fermi level in the static crystal's bands, which is crude at 10²¹ per cm³. Phonon drag and polarons are left out, and whether the crystal can be so doped or so heated isn't calculated.", "The remaining notes are on the crystal's structure and ground state.", "The gap in r²SCAN is typically 20 to 30% too narrow, by our tests."], "structure": {"cell": {"a": 3.873, "b": 19.354, "c": 5.471}, "sites": [["Ga", "2a", 0, 0, 0], ["Al", "4d", 0, 0.1998, 0.0002], ["Al", "4d", 0, 0.4002, 0], ["P", "2b", 0, 0.5, 0.7497], ["P", "4d", 0, 0.0999, 0.7497], ["P", "4d", 0, 0.3, 0.7502]], "relaxed_in": "r²SCAN", "starting_structure": "a guess, made by putting other elements into another crystal's structure, and relaxing or resizing it with learned potentials"}, "values": {"net_doping_per_cm3": [1e+18, 1e+19, 1e+20, 1e+21], "seebeck_coefficient_microvolt_per_K": {"300 K": [581, 384, 198, 57], "600 K": [671, 473, 278, 105], "900 K": [722, 523, 327, 144]}, "seebeck_coefficient_with_scattering_by_density_of_states_microvolt_per_K": {"300 K": [502, 310, 148, 37], "600 K": [617, 420, 231, 73], "900 K": [672, 474, 279, 105]}, "seebeck_coefficient_by_axis_microvolt_per_K": {"a": {"300 K": [572, 376, 190, 53], "600 K": [663, 465, 270, 102], "900 K": [715, 517, 321, 142]}, "b": {"300 K": [590, 393, 206, 58], "600 K": [679, 481, 285, 105], "900 K": [726, 528, 330, 145]}, "c": {"300 K": [584, 387, 200, 59], "600 K": [675, 477, 282, 108], "900 K": [725, 527, 330, 145]}}, "conductivity_over_relaxation_time_1e18_per_ohm_m_s": {"300 K": [0.043, 0.43, 4.4, 44], "600 K": [0.044, 0.44, 4.4, 42], "900 K": [0.043, 0.43, 4.3, 41]}, "conductivity_over_relaxation_time_by_axis_1e18_per_ohm_m_s": {"a": {"300 K": [0.054, 0.54, 5.3, 46], "600 K": [0.05, 0.5, 5.0, 45], "900 K": [0.048, 0.47, 4.7, 44]}, "b": {"300 K": [0.035, 0.35, 3.6, 40], "600 K": [0.038, 0.38, 3.8, 39], "900 K": [0.038, 0.38, 3.8, 37]}, "c": {"300 K": [0.041, 0.41, 4.2, 44], "600 K": [0.043, 0.43, 4.3, 43], "900 K": [0.043, 0.43, 4.3, 42]}}, "undoped_seebeck_coefficient_microvolt_per_K": {"900 K": -248}, "undoped_seebeck_coefficient_with_scattering_by_density_of_states_microvolt_per_K": {"900 K": -774}, "undoped_seebeck_coefficient_by_axis_microvolt_per_K": {"a": {"900 K": -194}, "b": {"900 K": -294}, "c": {"900 K": -263}}, "undoped_conductivity_over_relaxation_time_1e18_per_ohm_m_s": {"900 K": 0.0001}, "undoped_conductivity_over_relaxation_time_by_axis_1e18_per_ohm_m_s": {"a": {"900 K": 0.00011}, "b": {"900 K": 9.6e-05}, "c": {"900 K": 0.0001}}, "undoped_carriers_of_each_sign_per_cm3": {"900 K": 920000000000000.0}, "fermi_level_below_the_valence_band_top_eV": {"300 K": [-0.1, -0.03, 0.04, 0.19], "600 K": [-0.26, -0.14, -0.01, 0.18], "900 K": [-0.44, -0.27, -0.08, 0.16]}, "conductivity_mass_in_electron_masses": {"300 K": [0.65, 0.65, 0.64, 0.65], "600 K": [0.65, 0.65, 0.65, 0.66], "900 K": [0.66, 0.66, 0.66, 0.68]}, "seebeck_mass_in_electron_masses": {"300 K": [2.0, 2.0, 2.0, 1.9], "600 K": [2.0, 2.0, 2.0, 1.9], "900 K": [2.0, 2.0, 1.9, 1.9]}, "highest_power_factor_over_relaxation_time_1e10_W_per_m_K2_s": {"300 K": 19, "600 K": 50, "900 K": 85}, "doping_at_that_power_factor_per_cm3": {"300 K": 2e+20, "600 K": 6e+20, "900 K": 1e+21}, "seebeck_coefficient_at_that_power_factor_microvolt_per_K": {"300 K": 135, "600 K": 143, "900 K": 147}, "gap_of_these_bands_eV": 1.89}, "ground_state": {"method": "r²SCAN", "program": "dft", "energy_above_hull_meV_per_atom": 2, "magnetic_order": "none"}, "notes_on_the_results": {"notes": ["The bands have a gap of 1.89 eV, against a gap of 1.91 eV without spin–orbit coupling.", "Within 0.3 eV of their top, the valence bands have maxima at Γ (one valley, shared by 2 bands), at Γ (one valley, 0.07 eV lower) and at the zone-boundary point k = (0, 1, 0) (one valley, 0.21 eV lower). Here k is in the reciprocal axes of the conventional cell. Valleys with a barrier of under 15 meV between them count as one. Where two bands cross, the interpolation can make the crossing look like a valley.", "The sums count the calculated bands' states within 1.2 eV of the band edges, with BoltzTraP2's limit on the Fermi function's argument (fd._FD_XMAX) set to 60. For the second set, our script finds the mean squared velocity at each energy in bins of 0.005 meV, on up to eight randomly shifted k-meshes.", "BoltzTraP2 interpolated the bands from 845 k-points that symmetry leaves distinct, and misses further points near the edges by about 1 meV. The crystal's lattice planes lie up to 9.7 Å apart, so each k-point near a band edge was put on a line of 16 across the zone, at right angles to those planes. As a check, the sums were repeated with lines of half as many, and with a Fourier series that is smoother from one line to the next, each time with other random shifts. That changes the given tables of Seebeck coefficients and conductivities by 2% or less, with a coefficient's size taken as at least 86 μV/K and at most 500.", "The undoped values hang on the gap, and the coefficient above all on the assumption that electrons and holes have the same relaxation time. At 900 K they hold only for a perfect crystal, since a real one's defects can outnumber so few carriers. At 300 and 600 K so few carriers cross the gap that they aren't given."]}, "run_times": {"this_property": ["r²SCAN+SOC single point with band energies, 5 runs (10 atoms, 48 k-points): from 14 s (bands at 48 k-points) to 2.5 min (bands at 209 k-points) on 16 vCPUs, summing to 5.3 min.", "r²SCAN+SOC single point with band energies (10 atoms, 48 k-points, bands at 5 k-points): 12 s on 4 vCPUs (AMD EPYC).", "BoltzTraP2, band interpolation and Boltzmann transport, 3 runs (10 atoms, 20 bands): from 85 s to 2.1 min (both of those: 845 irreducible k-points) on 4 vCPUs (Intel Xeon), summing to 5.2 min.", "BoltzTraP2, band interpolation and search for valleys (10 atoms, 20 bands, 434 irreducible k-points): 28 s on 4 vCPUs (Intel Xeon).", "Together these used 1.8 vCPU-hours."]}}